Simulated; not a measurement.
{"formula": "WO2F", "space_group": "C2/c", "property": "electronic permittivity and Born charges", "method": {"name": "HSE06 perturbation theory, with the ions held, on the structure from r²SCAN+U (U = 3 eV on W), in its magnetic order", "program": "dft", "known_error": "In our tests of HSE06 on 15 magnetic insulators, beside four in which it gave no value or didn't finish, the electronic permittivity was typically 6% from the measured one, and no crystal's mean error was much over 10%, except in two compounds of Eu, whose values were 20 and 51% too high, but no tested crystal had a moment on a 4d or 5d metal."}, "notes": ["The indices and the reflectance, at normal incidence, hold well below the gap and above the vibrations, and the polarisability is by Clausius and Mossotti's relation. A single permittivity is a mean over directions, and the single index and the reflectance follow from the mean electronic permittivity. The principal indices are listed lowest first, and the birefringence is their spread.", "Tensors have x along a and y in the plane of a and b, and a Born tensor is that of the atom at its site's listed position, with a row for each direction of the field.", "The structure's stability wasn't tested in HSE06.", "The values leave out spin–orbit coupling.", "The remaining notes are on the crystal's structure and ground state.", "The gap in r²SCAN+U may be too narrow, but a U on Mo or W can also open a gap in a crystal that is really a metal.", "The magnetic orders were compared without spin–orbit coupling, which is strong on W, and can change which is lowest.", "r²SCAN+U can choose the wrong magnetic order, or give one to a crystal that really has none.", "A U can give moments to a compound with one d electron that really has none, as it does the metal SrVO₃, and VO₂, whose ions really pair."], "caution": "Some of these results are doubtful; see the notes after them.", "structure": {"cell": {"a": 9.743, "b": 5.394, "c": 5.4, "beta": 123.5}, "sites": [["W", "4c", 0.25, 0.25, 0], ["O", "8f", 0.2427, 0.0094, 0.7514], ["F", "4e", 0, 0.7282, 0.25]], "relaxed_in": "r²SCAN+U (U = 3 eV on W)", "starting_structure": "a calculated one from the Materials Project"}, "values": {"electronic_permittivity": 7.22, "refractive_index": 2.69, "principal_refractive_indices": [1.863, 3.014, 3.016], "birefringence": 1.152, "reflectance_below_the_gap": 0.209, "electronic_polarisability_Å3_per_formula_unit": 9.53, "electronic_permittivity_tensor": [[5.14, 0, -2.57], [0, 9.08, 0], [-2.57, 0, 7.42]], "born_charges_e": [{"site": "W", "mean": 7.53, "tensor": [[5.85, -1.3, -1.97], [-0.99, 8.87, 1.97], [-1.57, 1.74, 7.86]]}, {"site": "O", "mean": -3.03, "tensor": [[-1.71, 1.56, 1.6], [1.39, -4.15, -2.46], [1.41, -2.36, -3.23]]}, {"site": "F", "mean": -1.47, "tensor": [[-2.42, 0, -1.23], [0, -0.57, 0], [-1.26, 0, -1.41]]}]}, "ground_state": {"method": "r²SCAN+U", "program": "dft", "energy_above_hull_meV_per_atom": 60, "magnetic_order": "antiferromagnetic"}, "notes_on_the_results": {"notes": ["The DFT code puts the error of ε∞ from its k-points at 0.15, or 2.1% of its mean, which is within the 5% that we allow.", "Where the gap without exact exchange is narrow or closed, as it is here, HSE06's electronic permittivity can be far off.", "HSE06's gap on its k-mesh is only 0.19 eV, though its direct gap is wider. Its states of the electrons weren't searched for this response, and a lower one could have a wider gap and another permittivity.", "The remaining notes are on the crystal's structure and ground state.", "The crystal lies 60 meV per atom above another structure of this formula, one from the Materials Project in space group Imm2.", "The lowest calculated mixture of competing phases rests on the fitted energy of W, with which that metal's compounds are usually off by 0.1 eV for each of its atoms, and seldom by over 0.3. Alloys and other metal-rich compounds of W are left out in r²SCAN+U, and one of them might lower the mixture."]}, "run_times": {"this_property": ["HSE06 single point (16 atoms, 24 k-points, spin-polarised): 5.2 min on 16 vCPUs (AMD EPYC).", "HSE06 DFPT permittivity and Born charges with their ground state (16 atoms, 24 k-points, 480-point k-mesh for the field's response in a reduced basis, 18-point k-mesh for the exact exchange in that response, spin-polarised): 58 min on 32 vCPUs (Intel Xeon).", "Together these used 32 vCPU-hours."]}}